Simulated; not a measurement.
{"formula": "Er2Ru3Si5", "space_group": "Ibam", "property": "Mössbauer parameters", "of": {"nucleus": "99Ru"}, "method": {"name": "r²SCAN", "program": "our DFT code", "known_error": "In our tests its isomer shifts missed 11 measured ones by 0.06 mm/s on average, of a range of 1.9."}, "notes": ["The parameters are for atoms at rest. Velocities are for the γ ray of 89.4 keV. The coupling is eQVzz, for the excited level's tabulated quadrupole moment Q of +231 mb (Stone, IAEA, INDC(NDS)-0833, 2021). A site's number counts its element's sites in the structure's order.", "The isomer shift is against Ru metal, from the density at the nucleus by a straight line that is fitted to the measured shifts of 11 sites. Four of those are complex ions, which we calculated in salts of our own choice. We haven't compared this nucleus's calculated couplings with measured ones. Any hyperfine field from the 4f moments of Er is left out.", "Where the asymmetry is near 1, the signs and Vzz's axis say little.", "The remaining notes are on the crystal's structure and ground state.", "Er is calculated as trivalent, with its 4f electrons held in the core, so their moment and levels are left out. Its PAW file is pslibrary's, regenerated with an added f projector that was set by agreement with VASP."], "structure": {"cell": {"a": 9.54, "b": 12.08, "c": 5.543}, "sites": [["Er", "8j", 0.2319, 0.364, 0], ["Ru", "4a", 0, 0, 0.25], ["Ru", "8j", 0.0928, 0.6463, 0], ["Si", "4b", 0.5, 0, 0.25], ["Si", "8g", 0, 0.2076, 0.25], ["Si", "8j", 0.169, 0.0957, 0]], "relaxed_in": "r²SCAN", "starting_structure": "a calculated one from the Materials Project"}, "values": {"sites": {"Ru1": {"isomer_shift_mm_per_s": -0.31, "quadrupole_coupling_mm_per_s": -0.62, "Vzz_1e21_V_per_m2": -8.0, "asymmetry": 0.92, "Vzz_axis": "along c"}, "Ru2": {"isomer_shift_mm_per_s": -0.23, "quadrupole_coupling_mm_per_s": 0.33, "Vzz_1e21_V_per_m2": 4.2, "asymmetry": 0.71, "Vzz_axis": "along c"}}, "mean_isomer_shift_mm_per_s": -0.26}, "ground_state": {"method": "r²SCAN", "program": "our DFT code", "energy_above_hull_meV_per_atom": 0, "magnetic_order_without_4f_moments": "none"}, "notes_on_the_results": {"notes": ["By Löwdin's projections, Ru1's d orbitals hold 7.52 electrons, and dxy + dx²−y² − (dxz + dyz)/2 − dz² is −0.09, with z along the axis of Vzz; Ru2's d orbitals hold 7.58 electrons, and dxy + dx²−y² − (dxz + dyz)/2 − dz² is −0.03, with z along the axis of Vzz. These counts move charge from anions to cations, so they compare only between sites with like neighbours, and to about 0.03 electron. A positive imbalance makes Vzz more positive, but uneven p orbitals, which aren't counted, often outweigh it."]}, "run_times": {"this_property": ["Our DFT code, r²SCAN single point with electric field gradients, 2 runs (20 atoms): 17 s (288 k-points) and 33 s (576 k-points) on 16 vCPUs (AMD EPYC).", "Our DFT code, r²SCAN single point (20 atoms, 288 k-points): 21 s on 16 vCPUs (AMD EPYC).", "Together these used 19 vCPU-minutes."]}}